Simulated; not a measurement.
{"formula": "Ag", "space_group": "P6_3/mmc", "property": "relaxed structure and formation energy", "method": {"name": "r²SCAN", "program": "dft", "known_error": "On elements in our tests, it missed measured volumes by 1.5% on average."}, "notes": ["A learned potential took the relaxation's first steps, and DFT finished it. No distortion of lower symmetry was looked for, except any that an order of spins or orbitals brings, so the crystal may be unstable against one.", "The hull is built from a list of measured and predicted phases of these elements, in the same method. Most of those were relaxed by a learned potential and then loosely by DFT, which in a few left the potential's cell as it was.", "In our tests the cohesive energies of 22 transition metals missed by 0.4 eV per atom on average, and a compound carries its elements' errors in proportion.", "The states at the Fermi level are averaged over about 0.1 eV.", "A label such as Ag1 counts that element's sites, in the structure's order.", "The formation energy is relative to fcc Ag.", "The relaxed crystal is itself among the listed phases, one from the Materials Project."], "structure": {"cell": {"a": 2.9, "c": 9.504}, "sites": [["Ag", "2a", 0, 0, 0], ["Ag", "2c", "1/3", "2/3", 0.25]], "relaxed_in": "r²SCAN", "before_relaxation": {"source": "a calculated one from the Materials Project", "space_group": "P6_3/mmc", "cell": {"a": 2.911, "c": 9.464}, "sites": [["Ag", "2a", 0, 0, 0], ["Ag", "2c", "1/3", "2/3", 0.25]]}}, "values": {"formation_energy_eV_per_atom": 0.0, "energy_above_hull_meV_per_atom": 0, "cohesive_energy_eV_per_atom": 2.87, "band_gap_eV": 0.0, "states_at_fermi_level_per_eV_per_atom": 0.26, "unenhanced_sommerfeld_coefficient_mJ_per_K2_per_mol_of_atoms": 0.62, "density_g_per_cm3": 10.35, "volume_Å3_per_atom": 17.31, "magnetic_order": "none", "dimensions_of_bonding": 3, "is_polar": false, "nearest_neighbours_Å": {"Ag–Ag": 2.9}, "neighbours": {"Ag1": "12 Ag (6 at 2.90 and 6 at 2.91 Å) [cuboctahedron]", "Ag2": "12 Ag (6 at 2.90 and 6 at 2.91 Å) [anticuboctahedron]"}}, "measured": ["Measured on Ag (Fm-3m): Sommerfeld coefficient 0.65 mJ/(K²·mol of atoms) (data above 1 K, low-temperature calorimetry).", "Measured on Ag (fcc, Fm-3m): Sommerfeld coefficient 0.64 mJ/(K²·mol of atoms).", "Measured on Ag (Fm-3m): Sommerfeld coefficient 0.644 mJ/(K²·mol of atoms) (low-temperature heat capacity).", "Measured on Ag (Fm-3m): band gap 0 eV (a metal, no gap).", "Measured on Ag (phase not stated): band gap 0 eV (a metal, no gap).", "Measured on Ag (Fm-3m): cohesive energy 284.9 kJ/mol (enthalpy of atomisation).", "Measured on Ag (Fm-3m): cohesive energy 2.95 eV per atom (0 K).", "Measured on Ag (Fm-3m): cohesive energy 284 kJ/mol (0 K).", "Measured on Ag (Fm-3m): density 10.51 g/cm³ (99.9% Ag).", "Measured on Ag (cubic close-packed, Fm-3m): density 10.5 g/cm³.", "Measured on Ag (Fm-3m): density 10.5 g/cm³ (bulk).", "Measured: volume 18.04 Å³/atom (diffraction)."], "notes_on_the_results": {"notes": ["Another structure of this formula, a measured one (COD 9013045) in space group Fm-3m, lies 1 meV per atom below the crystal, which counts as a tie, and has nearly the same volume.", "No lower state came from starting with parallel spins."]}, "run_times": {"relaxation_and_ground_state": ["The learned potential PET-MAD, first guess at the structure, which DFT may not use (4 atoms): 8 s on 4 vCPUs (AMD EPYC).", "r²SCAN single point, 3 runs (4 atoms): from 3 s (576 k-points, light settings) to 19 s (576 k-points, spin-polarised, light settings) on 4 vCPUs (Intel Xeon), summing to 27 s.", "r²SCAN relaxation, 2 runs (4 atoms): 12 s (676 k-points, 5 steps) and 1.7 min (3,703 k-points, 8 steps) on 4 vCPUs.", "r²SCAN single point with band energies (4 atoms, 784 k-points, bands at 248 k-points): 6 s on 4 vCPUs (AMD EPYC 9R45).", "Together these used 10 vCPU-minutes."]}}